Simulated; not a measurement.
{"material": "amorphous In₀.₈Si₀.₂O₁.₆ on Si", "family": "amorphous insulators on silicon, germanium and other cubic channels", "design": {"channel": "Si", "host": "In", "guest": "Si", "share": 0.2, "nitrogen": 0}, "what": "band alignment of amorphous In₀.₈Si₀.₂O₁.₆ and Si(001), as the mean of 10 stacks", "method": "A stack is periodic, with two abrupt interfaces on Si(001), and has no native oxide, interlayer, hydrogen or fixed charge. The insulator has just enough extra anions to take the electrons of the faces' cut bonds. The insulator was melted and quenched between the faces by the learned potential PET-MAD, with every mass set to 25 u, under restraints that keep the channel whole, its back bonds free of anions, the anions apart and the film unpolarised. Then r²SCAN relaxed it for up to about eight steps at one k-point, with the channel's inner planes held, and lined up the two sides by the potentials at their atoms. The insulator's edges are medians over 6 cells of the glass alone, which PET-MAD quenched and r²SCAN relaxed. They are from PBE0 with 1/ε∞ of exact exchange, in one snapshot of PET-MAD's zero-point and 300 K vibrations. The channel's edges are HSE06's at r²SCAN's lattice, with the valence edge raised as spin–orbit coupling raises r²SCAN's. The code is our DFT code, but for the channel's lattice and spin–orbit shift and the glass's ε∞, which are VASP's. The optical permittivity is from r²SCAN in VASP.", "check_against_measurements": {"summary": "This method failed its check, against internal photoemission from one group on 12 channels and photoemission from seven groups on silicon. Between channels, a change in the insulator's conduction edge over the channel's valence edge was 0.68 eV off (root mean square), where 0.5 was allowed and predicting no change gives 0.70. A change of insulator was 0.69 eV off for electrons, against 0.64, and 0.87 for holes, against 0.92. Without silica, both were about twice as far off as predicting no change. Against internal photoemission, the conduction edges of insulators other than silica lay 0.5 eV too low on silicon, on average, and 0.5 eV too high on germanium. Barriers for holes were 0.7 eV too high on average, and Al₂O₃'s and HfO₂'s on silicon 0.9 to 2.3 eV too high. Nine of the alloy channels weren't compared, SiGe among them. The channel's gap, which the barrier for electrons subtracts, is unchecked, as are the density, the permittivity and the bonds.", "properties": {}}, "caveats": ["The potential feels no long-range field, and it sets where the ions near the interface end up, and so the interface's dipole. Melting eight pairs again in r²SCAN moved their mean barriers by up to 0.7 eV, and the standard errors leave that out.", "A stack has a gap if r²SCAN gives it over 0.3 eV at its one k-point. The others are averaged in, and the mean is unsound if they are the majority.", "By our own rule, a cell is partly crystallised if its cations' strongest Bragg peak is over half a perfect crystal's. Glassy ones have 0.15 to 0.4 of it, and some lie between.", "The hybrid's gaps of these glasses can miss those of real films by about 2 eV either way. Silica's is 9.9 eV against a measured 8.9 (Afanas'ev and Stesmans, 2000)."], "percent_of_stacks_with_a_gap": 20.0, "channel_gap_ev": 1.117, "values": {"electron_barrier_ev": null, "hole_barrier_ev": null, "insulator_gap_ev": 3.498, "density_g_cm3": 5.724, "optical_permittivity": 3.761}, "standard_errors_of_sampling": {"electron_barrier_ev": 0.085, "hole_barrier_ev": 0.104, "insulator_gap_ev": 0.082, "density_g_cm3": 0.062, "optical_permittivity": 0.04}, "standard_deviation_between_stacks_ev": 0.245, "with_the_glass_edges_from": {"r2scan": {"electron_barrier_ev": null, "hole_barrier_ev": null}, "hse06": {"electron_barrier_ev": null, "hole_barrier_ev": null}, "dielectric_dependent_pbe0_at_rest": {"electron_barrier_ev": null, "hole_barrier_ev": null}}, "partly_crystallised_but_counted_with_the_rest": {"stacks": "0 of 10", "cells_of_the_glass": "0 of 6"}, "definitions": "The barrier for holes is the channel's valence edge less the insulator's, and that for electrons is the insulator's conduction edge less the channel's. By our own rule, the glass's valence edge passes over one filled level for every 20 anions, which in oxides usually puts it 0.2 to 0.7 eV under the highest, and with nitrogen can put it further. Its conduction edge passes over up to as many empty levels that are spread over fewer than ten atoms.", "notes_on_the_results": {"why_null": "Most of this design's stacks have no gap, so charge can cross their interfaces and pin the line-up. The mean barriers are left null, as are those of each stack with no gap."}, "run_times": ["r²SCAN and HSE06 on the channel's crystal in our DFT code (8 atoms): 26 s on 16 vCPUs (Intel Xeon).", "melt, quench and vibrations of the glass with PET-MAD, 6 runs (117 atoms): 1,659 to 2,165 s each on 4 vCPUs (AMD EPYC).", "r²SCAN relaxation of the glass in our DFT code, 6 runs (117 atoms): 215 to 881 s each on 16 vCPUs (AMD EPYC, Intel Xeon).", "levels of the glass in our DFT code, once with HSE06 and twice with dielectric-dependent PBE0, 6 runs (117 atoms): 331 to 595 s each on 16 vCPUs (AMD EPYC, Intel Xeon).", "melt and quench of the insulator on the channel with PET-MAD, 10 runs (234 atoms): 634 to 1,646 s each on 16 vCPUs (Intel Xeon).", "r²SCAN relaxation of the stack in our DFT code, 10 runs (234 atoms): 131 to 443 s each on 16 vCPUs (AMD EPYC, Intel Xeon)."]}